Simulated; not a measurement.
{"formula": "ZrTi3S6", "space_group": "P-31c", "property": "band gap", "method": {"name": "HSE06, without phonons or spin–orbit coupling", "program": "dft", "known_error": "In our tests on 44 magnetic insulators of 3d metals, HSE06 missed the measured gap, mostly an edge of absorption, by 0.7 eV on average, and was usually too wide."}, "notes": ["Whether the gap is direct is judged in the zone of the magnetic cell, which is twice as large as the crystal's primitive cell and folds its bands.", "HSE06 can hold up moments and open a false gap in a compound that is really a metal, as many with one d electron or a mixed valence are.", "The remaining notes are on the crystal's structure and ground state.", "Without a U, r²SCAN can turn an insulating sulfide or selenide with moments into a metal, as r²SCAN did GaV₄S₈ in our tests, though most such metals had no gap in HSE06 either."], "caution": "The crystal's structure or ground state is in some doubt; see the notes after the results.", "values": {"band_gap_eV": 0.12, "gap_type": "indirect", "least_direct_gap_eV": 0.17, "sizes_of_the_largest_moments_within_atomic_spheres_μB": {"Ti": 0.73, "Zr": 0.17}}, "structure": {"cell": {"a": 6.02, "c": 12.134}, "sites": [["Zr", "2c", "1/3", "2/3", 0.25], ["Ti", "2b", 0, 0, 0], ["Ti", "4f", "1/3", "2/3", -0.0003], ["S", "12i", 0.0018, 0.3326, 0.6191]], "relaxed_in": "r²SCAN", "starting_structure": "a calculated one from the Open Quantum Materials Database"}, "ground_state": {"method": "r²SCAN", "program": "dft", "energy_above_hull_meV_per_atom": 40, "band_gap_eV": 0.0, "magnetic_order": "antiferromagnetic"}, "notes_on_the_results": {"notes": ["The remaining notes are on the crystal's structure and ground state.", "DFT often gives a metal weak moments that the real one lacks, so this one's may not be real.", "In its magnetic order, a distortion strains the crystal by up to 0.2% and shifts atoms by up to 0.07 Å, which is averaged out in the structure that is given."]}, "run_times": {"this_property": ["HSE06 single point with band energies, 3 runs (40 atoms, 18 k-points, spin-polarised): from 86 s (bands at 7 k-points) to 6.5 min (bands at 10 k-points) on 32 vCPUs, summing to 11 min.", "PBEsol+U single point, 2 runs (40 atoms, 4 k-points, spin-polarised): 17 to 26 s each on 4 vCPUs (Intel Xeon).", "PBEsol+U search for the lowest filling of the orbitals (40 atoms, 4 k-points, spin-polarised, light settings): 15 min on 4 vCPUs (Intel Xeon).", "Together these used 7.2 vCPU-hours."]}}